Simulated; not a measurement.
{"formula": "Zr2CoSi2", "space_group": "C2/m", "property": "a calculation that gave no result", "of": {"calculation": "a search for hops in a learned potential", "settings": {"ion": "Si", "by": "interstitial"}}, "method": {"name": "a search for hops in a learned potential, for the crystal as relaxed in r²SCAN", "program": "UPET 0.3.1, and the DFT code"}, "notes": ["The remaining notes are on the crystal's structure and ground state.", "r²SCAN can give a metal moments that are too large, or that the real one lacks, and can choose the wrong order."], "structure": {"cell": {"a": 9.845, "b": 3.911, "c": 9.452, "beta": 118.49}, "sites": [["Zr", "4i", 0.001, 0, 0.1744], ["Zr", "4i", 0.187, 0, 0.6007], ["Co", "4i", 0.2755, 0, 0.127], ["Si", "4i", 0.3548, 0, 0.9303], ["Si", "4i", 0.4876, 0, 0.6232]], "relaxed_in": "r²SCAN", "starting_structure": "a calculated one from the Materials Project"}, "ground_state": {"method": "r²SCAN", "program": "dft", "energy_above_hull_meV_per_atom": 0, "magnetic_order": "antiferromagnetic"}, "notes_on_the_results": {"notes": ["No barrier is given for interstitial Si, since the search in the learned potential failed to reach the saddle of a hop that may decide the barrier. So DFT had no sound path to calculate. The search ran in the learned potential PET-OMat, in a supercell of 60 atoms that repeats every 9.5 Å, with the crystal's lattice held. The interstitial and its saddles were then relaxed again in a cell of 240 atoms (15.3 Å), whose energies are given. The interstitial can rest in several forms. Form A is at (0.31, 0.00, 0.26), with 1 Co at 2.06 Å and 3 Si at 2.28 to 2.63 Å. Form B, which is 0.01 eV higher, is at (0.23, 0.50, 0.63), with 1 Co at 2.26 Å, 2 Si at 2.39 to 2.47 Å and 4 Zr at 2.43 to 2.66 Å. Form C, which is 0.26 eV higher, is at (0.25, 0.00, 0.02), with 3 Co at 2.10 to 2.33 Å and 3 Si at 2.19 to 2.37 Å (1 atom of Co has moved 1.3 Å). Energies are counted from the interstitial's lowest form. The interstitial's lowest hops are one from form A to form B, of 1.29 Å in the ac plane, with its saddle at 0.42 eV; one from form A to form B, in which 2 atoms move together, by 2.36 and 1.78 Å, at 1.16 eV; one from form B to form B, of 3.34 Å, at 1.70 eV; one from form C to form C, of 2.01 Å, at 1.82 eV; one from form A to form C, in which 2 atoms move together, by 2.60 and 1.67 Å, at 2.45 eV. Of 40 candidate hops, 27 were followed to a saddle, and 16 of those proved to be several hops in a row. The search dropped 2 of the 40 beforehand, for lying over about 5 eV halfway or for sliding to another resting place. As the potential relaxes them, without DFT, the hops that it followed to a saddle cross the crystal in the ab plane at 1.70 eV, which is at best an upper limit. That figure doesn't count as a value. Halfway along, and roughly relaxed by the potential in the smaller cell, one hop whose saddle wasn't reached lies at 0.85 eV. The search broke down there, so that is no result. Its band had its highest image at 2.77 eV when given up, which is no result either. Every barrier, place, length and energy here, but the perfect crystal's, comes from structures that the learned potential relaxed and DFT didn't. Fixed settings of the search for hops, unless a run says otherwise: BFGS relaxes the defect's forms to 0.015 eV/Å or for 150 steps, whichever comes first. Each hop is first relaxed halfway along, in up to 5 of the roomiest ways past the atoms in between. Only hops that may bear on a barrier, and a few more, get a band, by one of those ways. Another way gets one only if its middle lies below that band's top, so a lower way can be missed. A band starts with 5 to 9 images between its ends, and has springs of 1 eV/Å² and the improved tangent. FIRE moves it to 0.3 eV/Å or for 25 steps, and then, with its top image climbing and looser limits for the others, to 0.04 eV/Å or for 80 steps. A band that passes a resting place is split there. A top image that hasn't settled is then moved on its own, by BFGS. A hop is given up if its ends relax to other places, if over 0.12 eV/Å is left on its top image, or if an atom jumps over 2.2 Å between images. In a larger cell BFGS relaxes each form and saddle to 0.01 eV/Å or for 110 steps, with a saddle kept from moving along its unstable mode, or along its band if none is found. It counts as lost there if its fastest atom's distance to one of its 4 nearest neighbours changes by over 0.3 Å. Any band still running 120 minutes into the search is stopped, and so is any relaxation at 180 minutes. Fixed settings of the denser bands in PET-OMat: up to 12 hops that still have no saddle, and may decide the easiest path or the barrier that was asked for, get such bands from two starts, and keep the lower. Those have 7 to 35 images between their ends, whatever number the run has set, and springs of 5 eV/Å². FIRE moves them whole for up to 250 steps, and only then do their top images climb, by BFGS. They are given up 220 minutes into the search, and in this potential the search's other two limits on time are 180 minutes longer than usual. Within one search, any second potential only recalculates the energies, with no atom moved, and its figures aren't given here."]}, "run_times": {"this_calculation": ["The learned potential PET-OMat, relaxations and nudged elastic bands for an interstitial's hops, then single points of the smaller cell in MACE-MPA-0 (61 atoms, at least 27 paths, minima and saddles relaxed again with 241 atoms): 4.4 h on 16 vCPUs (AMD EPYC)."]}}